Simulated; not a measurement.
{"formula": "Lu2Co(SO4)2(TeO3)2", "space_group": "P-1", "property": "lattice thermal conductivity", "of": {"temperature_K": 600}, "method": {"name": "the phonons' Boltzmann equation with three-phonon, four-phonon and isotope scattering but none by spins, and wave-like tunnelling between branches, on forces from r²SCAN+U", "program": "The DFT code, phono3py 4.13 and FourPhonon 1.3, with our own scripts for the force constants", "known_error": "In our test of r²SCAN near 300 K on 7 crystals with such strongly damped phonons, it was typically a factor of 1.4 from the measured value, and mostly too low. None of those was a metal or a magnet, or held hydrogen."}, "notes": ["The crystal is taken as perfectly ordered, and any mixing of its elements on one kind of site, as in a solid solution, would usually lower the conductivity, and greatly if their masses differ widely.", "The conductivity is a mean over directions, for the perfect lattice as it is at 0 K, whether or not that survives to this temperature.", "The force constants were fitted to the forces in 142 randomly displaced supercells, with Born charges found by perturbation theory with PBEsol+U, on the crystal as relaxed in that, with a U of 3.32 eV on Co.", "The forces are those of the ferromagnetic state that was calculated, at 0 K. Heat that the spins carry is left out, and so is their scattering of phonons. That scattering would lower the lattice's part, above all where the spins are disordered. In our test at 300 K, MnF₂, MnO and MnTe, and NiO and Fe₂O₃ with a U, came out at 0.7 to 1.4 times their measured conductivities, but Cr₂O₃ at 3.4 times.", "The strongest bonds set the cubic forces' share, which says little of a loosely held atom.", "The carriers' medians are weighted by the heat that each mode carries, and that of the free path needn't be the product of the other two. These medians follow whichever modes still carry the heat, so more scattering can raise them.", "Branches are counted from the lowest at each wavevector.", "The phonons' mesh has 225 wavevectors, and a listed mode's share of the heat is that of all its equivalent wavevectors together. The modes nearest Γ also stand for the longer waves that the mesh misses, so their shares, and those of the lowest frequencies, depend on the mesh. The four-phonon rates are sampled at random, so the lifetime and share of a mode that is scattered mostly that way can be far off.", "Tunnelling between branches is in the conductivity, and is left out of the shares of the heat and of the medians.", "The heat capacity and the diffusivity too are the vibrations' alone.", "Wavevectors q are in the reciprocal axes of the conventional cell.", "The values leave out spin–orbit coupling.", "The remaining notes are on the crystal's structure and ground state.", "In our tests on oxides, the gap in r²SCAN with a U missed measured ones by 0.5 eV on average, and was about as often too wide as too narrow.", "r²SCAN+U can choose the wrong magnetic order, or give one to a crystal that really has none."], "caution": "Some of these results are doubtful; see the notes after them.", "values": {"conductivity_W_per_m_K": 1.2, "conductivity_by_axis_W_per_m_K": {"a": 1.6, "b": 1.0, "c": 1.1}, "principal_conductivities_W_per_m_K": [0.92, 1.1, 1.7], "isotopically_pure_conductivity_W_per_m_K": 1.2, "conductivity_in_100_nm_grains_W_per_m_K": 1.1, "conductivity_by_axis_within_one_100_nm_grain_W_per_m_K": {"a": 1.4, "b": 0.91, "c": 0.98}, "frequency_below_which_heat_is_carried_in_100_nm_grains_cm-1": {"50%": 42, "90%": 233}, "percent_of_heat_by_the_lowest_three_branches_in_100_nm_grains": 76, "lattice_thermal_diffusivity_mm2_per_s": 0.47, "isochoric_heat_capacity_MJ_per_m3_K": 2.59, "heat_carriers": {"median_free_path_nm": 13, "median_speed_km_per_s": 2.2, "median_lifetime_ps": 5.0, "percent_of_heat_capacity_that_carries_half_the_heat": 0.48}, "frequency_below_which_heat_is_carried_cm-1": {"50%": 38, "90%": 183}, "percent_of_heat_by_frequency_cm-1": {"0 to 50": 69, "50 to 100": 17, "100 to 150": 3, "150 to 200": 2, "200 to 250": 2, "250 to 300": 1, "300 to 350": 0, "350 to 400": 1, "400 to 450": 1, "over 450": 5}, "percent_of_heat_by_branch": {"1": 26, "2": 30, "3": 24, "4": 2, "5": 2, "6": 1, "7 to 63": 15}, "modes_that_carry_the_most_heat": [{"branch": 2, "at": "q = (1/9, 0, 0)", "equivalent_wavevectors": 2, "frequency_cm-1": 18, "speed_km_per_s": 2.8, "lifetime_ps": 27, "percent_of_heat": 5.0}, {"branch": 3, "at": "q = (1/9, 0, 0)", "equivalent_wavevectors": 2, "frequency_cm-1": 35, "speed_km_per_s": 4.6, "lifetime_ps": 8.5, "percent_of_heat": 4.0}, {"branch": 3, "at": "q = (1/9, −1/5, 0)", "equivalent_wavevectors": 2, "frequency_cm-1": 38, "speed_km_per_s": 4.0, "lifetime_ps": 6.0, "percent_of_heat": 2.6}, {"branch": 3, "at": "q = (1/9, 0, −1/5)", "equivalent_wavevectors": 2, "frequency_cm-1": 44, "speed_km_per_s": 4.2, "lifetime_ps": 5.1, "percent_of_heat": 2.5}, {"branch": 1, "at": "q = (1/9, 0, 0)", "equivalent_wavevectors": 2, "frequency_cm-1": 17, "speed_km_per_s": 2.3, "lifetime_ps": 20, "percent_of_heat": 2.5}, {"branch": 2, "at": "q = (0, 1/5, 0)", "equivalent_wavevectors": 2, "frequency_cm-1": 24, "speed_km_per_s": 2.5, "lifetime_ps": 13, "percent_of_heat": 2.2}, {"branch": 3, "at": "q = (0, 0, 1/5)", "equivalent_wavevectors": 2, "frequency_cm-1": 35, "speed_km_per_s": 3.6, "lifetime_ps": 6.2, "percent_of_heat": 2.2}, {"branch": 3, "at": "q = (0, 1/5, 0)", "equivalent_wavevectors": 2, "frequency_cm-1": 33, "speed_km_per_s": 3.6, "lifetime_ps": 6.1, "percent_of_heat": 2.2}], "heat_capacity_weighted_anharmonic_linewidth_percent_of_frequency": 6.7, "that_linewidth_without_four_phonon_scattering_percent": 3.9, "cubic_forces_at_classical_thermal_displacements_percent_of_harmonic": 19, "four_phonon_percent_of_heat_carrying_phonons_scattering": 25, "tunnelling_percent_of_conductivity": 33}, "structure": {"cell": {"a": 5.41, "b": 8.063, "c": 8.006, "alpha": 112.52, "beta": 107, "gamma": 96.84}, "sites": [["Lu", "2i", 0.3363, 0.2677, 0.4703], ["Co", "1a", 0, 0, 0], ["Te", "2i", 0.3684, 0.7317, 0.8492], ["S", "2i", 0.0865, 0.7853, 0.2765], ["O", "2i", 0.037, 0.2179, 0.9159], ["O", "2i", 0.052, 0.7984, 0.7609], ["O", "2i", 0.1227, 0.3115, 0.6833], ["O", "2i", 0.2075, 0.9775, 0.4299], ["O", "2i", 0.2997, 0.6856, 0.2745], ["O", "2i", 0.3697, 0.5707, 0.6063], ["O", "2i", 0.4014, 0.083, 0.166]], "relaxed_in": "r²SCAN+U (U = 2.3 eV on Co)", "starting_structure": "a calculated one from the Materials Project"}, "ground_state": {"method": "r²SCAN+U", "program": "dft", "energy_above_hull_meV_per_atom": 0, "magnetic_order": "ferromagnetic", "kind_of_order_is_decided_in_this_method": false}, "notes_on_the_results": {"notes": ["The direction of the lowest principal value lies 40° from b.", "The conductivity would be 29% higher without four-phonon scattering, and unchanged in the relaxation-time approximation.", "Our own correction for the longest sound waves, which phono3py's mesh samples poorly, gives 13% of the conductivity.", "The grains' walls are taken to scatter every phonon. The conductivity in grains includes 0.40 W/(m K) of tunnelling, which was calculated again with the walls' scattering added to the modes' widths. The values by axis within one grain include tunnelling.", "Tunnelling isn't calculated again for the mean values without four-phonon scattering and with one isotope of each element, but is held at 0.40 W/(m K).", "By the fitted force constants, the lowest optical mode at Γ is 63 cm⁻¹, with 44% of its kinetic energy on Lu, 31% on Te and 22% on O; and the lowest mode of the waves that double the cell, at q = (0, 1/2, 0), is 28 cm⁻¹, with 35% of its kinetic energy on Lu, 26% on O and 23% on Te. Under 40 cm⁻¹ the fit can be off by tens of cm⁻¹, and can hide a weak instability. A mode can be low because its atoms are heavy, so these shares needn't show which atom is held most loosely.", "At 600 K its phonons are strongly damped. Heat then also shifts their frequencies, which is left out, and can change the value by a third or more.", "A separate calculation of its harmonic spectrum, by frozen waves, found no imaginary mode at its own wavevectors.", "The remaining notes are on the crystal's structure and ground state.", "The magnetic order is undecided, since the lowest states are too close to rank with confidence.", "The gap depends on the order: in r²SCAN+U and on the same k-points, another state, with opposed spins and no net moment, has a gap that is 0.11 eV wider."]}, "run_times": {"this_property": ["Drawing of randomly displaced supercells: 5 s on 4 vCPUs (Intel Xeon).", "r²SCAN+U single point, 146 runs (spin-polarised): from 23 s (63 atoms, 4 k-points) to 4.2 min (105 atoms, 4 k-points) on 16 vCPUs, summing to 2.4 h.", "PBEsol+U single point, 3 runs (21 atoms, spin-polarised): from 9 s (45 k-points) to 58 s (160 k-points) on 16 vCPUs, summing to 83 s.", "PBEsol+U single point, 2 runs (21 atoms, 24 k-points, spin-polarised, light settings): 11 to 16 s each on 4 vCPUs (Intel Xeon).", "PBEsol+U search for the lowest filling of the orbitals, 2 runs (21 atoms, 12 k-points, spin-polarised, light settings): 24 s to 1.8 min each on 4 vCPUs (Intel Xeon).", "PBEsol+U relaxation (21 atoms, 45 k-points, spin-polarised, 9 steps): 42 s on 16 vCPUs (Intel Xeon).", "PBEsol+U single point with band energies, 2 runs (21 atoms, 160 k-points, spin-polarised): 40 s (bands at 67 k-points) and 51 s (bands at 152 k-points) on 16 vCPUs (AMD EPYC).", "PBEsol+U DFPT permittivity and Born charges with their ground state (21 atoms, 45 k-points, further k-points of its own for the field's response, spin-polarised): 4.1 min on 16 vCPUs (AMD EPYC).", "phono3py and FourPhonon, phonon Boltzmann transport with three-phonon scattering and randomly sampled four-phonon processes, after a fit of force constants to given forces (21 atoms, 225 three-phonon q-points): 13 min on 16 vCPUs (AMD EPYC).", "Together these used 44 vCPU-hours."]}}